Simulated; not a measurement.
{"material": "amorphous SiO₂/largely crystalline HfO₂ with an oxide layer of 50% Ge and 50% Mo", "family": "dipole layers between amorphous silica and largely crystalline hafnia", "design": {"dopant": "Mo", "codopant": "Ge", "share": 50}, "added_cations_1e14_per_cm2": {"Ge": 3.63, "Mo": 3.63}, "method": "Learned potentials made this structure. NEP89 quenched the two films, and PET-MAD relaxed them, and then, with every mass set to 25 u, melted the middle of the stack at 5000 K, held it at 3200 K for 4.5 ps, cooled it to 1400 K in 9 ps and then to 100 K, and relaxed it. r²SCAN at 500 eV (PAW, Γ point, dipole correction) then relaxed it for up to 12 steps, towards 0.12 eV/Å. Atoms tagged 0 stayed where the potentials put them, and those tagged 2 moved as one body. The undoped stacks' and crystalline oxides' values were calculated beforehand in the DFT code, with the same PAW files. A threshold shift is the vacuum step of a blank, which is the same stack with a layer of HfO₂, less this stack's.", "check_against_measurements": "This method missed its check: for six elements, differences between mean shifts were 0.32 V off, where 0.25 was allowed and predicting no change gives 0.44. That supports a large change's direction, and not its size. The other quantities are unchecked. No measured shift was compared for Ge. No measured shift was compared for Mo.", "limits": "There is no silicon channel, gate metal or fixed charge, and the layer was put at the interface by hand. The potentials have no explicit long-range electrostatics. PET-MAD's energies favour large dipoles more than r²SCAN's do, so it probably exaggerates differences between layers. The slab's free faces can set its gap. The melt's height is fixed by an assumed volume for each oxide, which the added thickness mostly repeats.", "note": "This is one small glass. Its step scatters from glass to glass by 0.6 to 1.2 V, depending on the layer, so only the mean of many is a prediction. A state's shares are as the DFT code divides it among the atoms, and another division would give other shares.", "zero_of_the_shifts": "The blank only adds HfO₂ to HfO₂, which should shift nothing, yet its vacuum step lies 0.26 ± 0.05 V from that of the stack with no layer, for an unknown cause. So the zero of these shifts is unsure by about that much, and those from the blank were mostly more negative than the measured ones.", "threshold_shift_of_all_cells_V": {"mean": -0.362, "standard_error": 0.067, "cells": 127, "mean_from_the_stack_with_no_layer": -0.097}, "r2SCAN": {"vacuum_step_hafnia_less_silica_eV": -1.315, "slab_gap_eV": 1.188, "highest_filled_state_shares": {"Si": 0.0, "O": 0.96, "Hf": 0.04, "Mo": 0.0, "Ge": 0.0}, "lowest_empty_state_shares": {"Si": 0.0, "O": 0.37, "Hf": 0.02, "Mo": 0.59, "Ge": 0.02}, "threshold_shift_V": -0.081, "largest_force_left_eV_per_angstrom": 0.236, "dopants": {"Ge": {"effective_coordination_number": 4.2, "oxygen_bond_angstrom": 1.777, "share_of_its_oxygens_on_Si": 0.25, "share_of_its_oxygens_on_Hf": 0.56}, "Mo": {"effective_coordination_number": 4.43, "oxygen_bond_angstrom": 1.821, "share_of_its_oxygens_on_Si": 0.06, "share_of_its_oxygens_on_Hf": 0.72}}, "Si_O_Si_bridges": 43, "oxygens_on_one_Si": 10, "O_O_bonds": 0}, "structure_from_the_learned_potentials": {"cell_angstrom": [10.5, 10.5, 30.0], "elements": "Si O O Si O O O O O O O O O O Si O O O O Si O Si O Si O O O Si O O Si O Si Si O O O O O Si O O Si Si Si Si Si O O O O O O Si Si O O O Si Si Si Si O O O O O O Si Si O O O O Hf O O Hf Hf O O Hf O O O O O Hf Hf O O Hf Hf O O Hf O O O O O Hf O O O Hf Hf Hf O O Hf O O O Hf O O O O O O O O Hf O Hf Hf Hf Hf O O O O O O O O Hf Hf Hf Hf O O O O O Mo O O O O O Ge Mo O Ge Ge O O O O O O Mo O O O Ge O Mo O O", "tags": "1001111100110100100000001010110110011001000101000001100100111100111110012212212222211111122211212111212122211212122211221122112121112212122211111111111111111111111111111111", "positions_angstrom": [[5.759, 5.633, 9.883], [6.033, 1.217, 6.335], [3.886, 8.082, 8.651], [8.832, 4.356, 13.344], [3.468, 10.309, 20.818], [0.812, 6.894, 11.828], [10.039, 0.528, 9.944], [6.922, 4.602, 10.283], [4.447, 2.524, 8.061], [1.002, 2.716, 5.298], [3.132, 3.41, 12.237], [8.346, 8.813, 15.444], [8.086, 0.843, 8.021], [1.169, 7.762, 9.546], [3.244, 1.565, 8.591], [6.092, 9.52, 7.867], [1.192, 1.516, 11.887], [9.304, 9.105, 8.07], [6.905, 5.936, 6.063], [1.547, 9.244, 5.902], [5.449, 5.414, 8.314], [9.769, 4.477, 8.531], [0.288, 3.91, 7.43], [2.596, 6.413, 6.025], [3.716, 0.776, 12.076], [10.462, 9.365, 5.623], [7.837, 9.657, 10.144], [6.982, 0.121, 7.037], [9.921, 2.933, 16.125], [4.475, 5.253, 10.791], [2.14, 1.703, 5.913], [9.045, 4.249, 11.774], [4.086, 4.765, 12.32], [4.805, 9.402, 8.838], [7.857, 9.764, 5.969], [8.966, 3.319, 9.34], [1.922, 8.348, 13.763], [8.753, 5.523, 7.84], [1.642, 5.239, 5.427], [2.728, 1.98, 11.609], [5.622, 3.816, 6.162], [9.032, 7.354, 6.006], [8.516, 5.862, 6.276], [7.868, 1.533, 12.76], [4.952, 2.414, 6.511], [10.499, 0.474, 11.525], [9.152, 8.893, 6.434], [4.192, 6.049, 6.005], [2.104, 0.169, 5.361], [2.278, 7.878, 5.32], [9.487, 4.816, 5.415], [2.807, 2.088, 10.01], [0.324, 9.453, 11.914], [5.515, 5.344, 6.678], [2.284, 7.912, 8.402], [5.069, 9.622, 10.456], [2.138, 6.531, 7.58], [2.01, 1.713, 7.549], [8.861, 10.317, 9.07], [1.459, 8.345, 12.238], [0.173, 6.744, 10.335], [8.06, 3.576, 10.653], [3.814, 0.082, 8.429], [1.738, 9.137, 7.505], [0.173, 5.287, 9.635], [6.824, 0.517, 13.384], [6.326, 7.15, 10.129], [2.773, 8.84, 11.375], [4.076, 9.722, 11.757], [0.465, 4.179, 5.84], [3.65, 2.209, 5.563], [4.672, 9.075, 13.148], [7.275, 10.091, 24.636], [2.027, 3.08, 24.653], [2.026, 7.279, 17.44], [2.027, 10.085, 24.641], [4.471, 6.577, 24.702], [7.113, 8.445, 20.487], [5.9, 3.08, 23.162], [9.715, 3.084, 24.699], [7.275, 3.088, 24.629], [0.654, 10.086, 23.169], [9.716, 6.588, 24.693], [9.038, 2.212, 20.08], [3.205, 8.106, 16.217], [0.145, 7.69, 18.206], [6.747, 5.986, 16.757], [7.39, 1.309, 20.622], [5.835, 4.874, 20.468], [2.027, 6.588, 24.652], [4.471, 3.075, 24.697], [0.657, 3.087, 23.178], [1.957, 4.724, 20.383], [1.184, 3.022, 21.076], [10.04, 4.835, 22.884], [9.936, 9.417, 19.428], [2.063, 8.333, 22.689], [3.606, 2.397, 19.755], [6.117, 9.774, 16.243], [0.678, 10.137, 20.882], [7.312, 8.335, 22.684], [9.737, 6.078, 19.18], [10.038, 8.336, 22.878], [4.005, 2.828, 16.919], [2.066, 4.838, 22.696], [8.57, 8.336, 24.266], [3.319, 1.328, 24.274], [10.028, 2.393, 18.431], [5.594, 4.026, 18.537], [7.313, 4.843, 22.68], [1.908, 1.198, 20.582], [4.47, 10.078, 24.7], [0.698, 6.199, 20.672], [9.716, 10.086, 24.692], [8.566, 1.335, 24.263], [7.31, 1.336, 22.678], [8.13, 3.134, 17.716], [6.186, 6.714, 21.093], [10.039, 1.339, 22.879], [4.783, 1.329, 22.878], [3.329, 6.007, 13.031], [6.678, 3.602, 15.843], [4.789, 4.832, 22.887], [3.319, 8.327, 24.275], [6.147, 2.987, 21.047], [3.608, 7.47, 14.348], [8.567, 4.835, 24.266], [6.623, 9.079, 14.007], [5.901, 10.081, 23.167], [2.731, 5.476, 18.056], [1.152, 1.316, 18.774], [6.054, 10.142, 20.989], [2.063, 1.34, 22.69], [4.787, 8.329, 22.884], [8.266, 2.829, 13.847], [7.276, 6.587, 24.645], [1.223, 6.25, 15.802], [0.657, 6.586, 23.175], [5.906, 6.582, 23.172], [3.322, 4.829, 24.28], [6.136, 5.387, 14.844], [7.758, 5.295, 19.26], [9.123, 7.181, 10.36], [9.002, 7.656, 20.207], [2.564, 8.561, 18.96], [8.485, 10.078, 20.597], [0.212, 4.766, 15.804], [5.689, 7.344, 14.578], [0.326, 4.282, 18.907], [7.517, 8.267, 12.505], [9.329, 0.233, 17.967], [7.931, 5.487, 13.955], [3.267, 4.445, 16.693], [4.026, 9.482, 19.369], [6.366, 1.41, 18.757], [7.126, 4.611, 17.687], [8.147, 2.644, 15.89], [7.71, 8.831, 18.333], [7.993, 0.953, 15.873], [9.528, 5.449, 16.928], [5.336, 8.321, 19.26], [4.133, 0.324, 18.189], [3.898, 5.061, 20.402], [7.781, 9.801, 16.791], [5.408, 4.455, 13.193], [4.091, 5.429, 15.571], [10.312, 4.573, 14.041], [7.689, 8.04, 10.8], [7.426, 2.263, 11.37], [4.79, 2.213, 18.475], [1.708, 3.751, 16.204], [9.296, 0.872, 12.512]]}, "structure_after_r2SCAN": {"cell_angstrom": [10.5, 10.5, 30.0], "elements": "Si O O Si O O O O O O O O O O Si O O O O Si O Si O Si O O O Si O O Si O Si Si O O O O O Si O O Si Si Si Si Si O O O O O O Si Si O O O Si Si Si Si O O O O O O Si Si O O O O Hf O O Hf Hf O O Hf O O O O O Hf Hf O O Hf Hf O O Hf O O O O O Hf O O O Hf Hf Hf O O Hf O O O Hf O O O O O O O O Hf O Hf Hf Hf Hf O O O O O O O O Hf Hf Hf Hf O O O O O Mo O O O O O Ge Mo O Ge Ge O O O O O O Mo O O O Ge O Mo O O", "tags": "1001111100110100100000001010110110011001000101000001100100111100111110012212212222211111122211212111212122211212122211221122112121112212122211111111111111111111111111111111", "positions_angstrom": [[5.753, 5.601, 9.884], [6.033, 1.217, 6.335], [3.886, 8.082, 8.651], [8.846, 4.175, 13.373], [3.552, 9.798, 20.802], [0.846, 6.848, 11.819], [10.065, 0.535, 9.904], [6.858, 4.505, 10.281], [4.447, 2.524, 8.061], [1.002, 2.716, 5.298], [3.194, 3.351, 12.257], [8.477, 8.486, 15.236], [8.086, 0.843, 8.021], [1.18, 7.751, 9.55], [3.244, 1.565, 8.591], [6.092, 9.52, 7.867], [1.2, 1.506, 11.879], [9.304, 9.105, 8.07], [6.905, 5.936, 6.063], [1.547, 9.244, 5.902], [5.449, 5.414, 8.314], [9.769, 4.477, 8.531], [0.288, 3.91, 7.43], [2.596, 6.413, 6.025], [3.703, 0.705, 12.092], [10.462, 9.365, 5.623], [7.874, 9.639, 10.162], [6.982, 0.121, 7.037], [10.008, 2.537, 16.067], [4.471, 5.287, 10.832], [2.14, 1.703, 5.913], [8.971, 4.184, 11.789], [4.154, 4.696, 12.345], [4.805, 9.402, 8.838], [7.857, 9.764, 5.969], [8.955, 3.315, 9.323], [1.928, 8.33, 13.745], [8.753, 5.523, 7.84], [1.642, 5.239, 5.427], [2.748, 1.938, 11.622], [5.622, 3.816, 6.162], [9.032, 7.354, 6.006], [8.516, 5.862, 6.276], [7.876, 1.374, 12.675], [4.952, 2.414, 6.511], [10.542, 0.443, 11.473], [9.152, 8.893, 6.434], [4.192, 6.049, 6.005], [2.104, 0.169, 5.361], [2.278, 7.878, 5.32], [9.487, 4.816, 5.415], [2.836, 2.058, 10.027], [0.411, 9.421, 11.805], [5.515, 5.344, 6.678], [2.284, 7.912, 8.402], [5.103, 9.606, 10.453], [2.138, 6.531, 7.58], [2.01, 1.713, 7.549], [8.869, 10.318, 9.062], [1.495, 8.301, 12.205], [0.203, 6.711, 10.327], [8.031, 3.51, 10.634], [3.814, 0.082, 8.429], [1.738, 9.137, 7.505], [0.194, 5.252, 9.641], [6.849, 0.335, 13.291], [6.362, 7.105, 10.093], [2.857, 8.727, 11.382], [4.118, 9.672, 11.756], [0.465, 4.179, 5.84], [3.65, 2.209, 5.563], [4.732, 9.014, 13.143], [7.312, 9.496, 24.549], [2.065, 2.485, 24.566], [2.271, 6.761, 17.528], [2.065, 9.489, 24.554], [4.508, 5.982, 24.615], [7.231, 7.804, 20.404], [5.937, 2.485, 23.075], [9.752, 2.488, 24.612], [7.312, 2.492, 24.542], [0.692, 9.49, 23.082], [9.754, 5.992, 24.606], [9.1, 1.676, 19.996], [3.253, 7.706, 16.203], [0.397, 7.191, 18.23], [6.765, 5.639, 16.846], [7.486, 0.761, 20.533], [5.923, 4.301, 20.411], [2.064, 5.992, 24.565], [4.508, 2.48, 24.61], [0.694, 2.491, 23.091], [2.04, 4.154, 20.334], [1.27, 2.434, 20.986], [10.077, 4.239, 22.797], [9.982, 8.889, 19.298], [2.101, 7.737, 22.603], [3.738, 1.871, 19.71], [6.303, 9.44, 16.243], [0.712, 9.579, 20.767], [7.349, 7.739, 22.598], [9.845, 5.542, 19.102], [10.075, 7.741, 22.791], [4.091, 2.207, 16.889], [2.104, 4.242, 22.61], [8.607, 7.74, 24.18], [3.356, 0.732, 24.188], [10.125, 1.891, 18.347], [5.682, 3.465, 18.469], [7.35, 4.247, 22.594], [1.993, 0.597, 20.492], [4.508, 9.482, 24.613], [0.76, 5.616, 20.638], [9.754, 9.49, 24.606], [8.604, 0.74, 24.177], [7.348, 0.74, 22.591], [8.208, 2.654, 17.663], [6.214, 6.148, 21.018], [10.076, 0.743, 22.793], [4.821, 0.733, 22.791], [3.394, 5.886, 13.165], [6.799, 3.32, 15.836], [4.826, 4.236, 22.8], [3.356, 7.732, 24.188], [6.204, 2.386, 20.957], [3.638, 7.486, 14.266], [8.604, 4.239, 24.18], [6.7, 8.908, 13.972], [5.938, 9.486, 23.08], [2.814, 4.854, 18.068], [1.266, 0.832, 18.681], [6.01, 9.507, 20.806], [2.1, 0.744, 22.603], [4.824, 7.733, 22.797], [8.276, 2.626, 13.798], [7.314, 5.991, 24.559], [1.385, 5.762, 15.895], [0.695, 5.99, 23.088], [5.943, 5.986, 23.085], [3.36, 4.233, 24.193], [6.151, 5.227, 14.897], [7.849, 4.763, 19.216], [9.159, 7.15, 10.329], [9.102, 7.108, 20.113], [3.026, 7.837, 19.096], [8.502, 9.512, 20.492], [0.298, 4.354, 15.772], [5.71, 7.178, 14.57], [0.413, 3.75, 18.832], [7.538, 8.101, 12.456], [9.471, -0.202, 17.848], [8.013, 5.275, 14.118], [3.314, 3.853, 16.67], [4.377, 8.966, 19.444], [6.482, 0.871, 18.657], [7.205, 4.159, 17.599], [8.221, 2.272, 15.822], [8.075, 8.309, 18.121], [8.178, 0.577, 15.715], [9.596, 5.028, 16.906], [5.694, 7.812, 19.029], [4.269, -0.235, 18.213], [3.993, 4.48, 20.357], [8.005, 9.4, 16.668], [5.514, 4.381, 13.146], [4.269, 4.826, 15.678], [10.374, 4.27, 14.003], [7.722, 7.996, 10.746], [7.45, 2.142, 11.303], [4.9, 1.69, 18.428], [1.793, 3.234, 16.071], [9.318, 0.736, 12.462]]}, "run_times": ["melt and quench of 2 cells with the learned potential PET-MAD, 64 runs (172 atoms): 2,213 to 8,244 s each on 4 vCPUs (AMD EPYC, Intel Xeon).", "r²SCAN relaxation, 128 runs (172 atoms): 115 to 1,035 s each on 16 vCPUs (AMD EPYC, Intel Xeon).", "HSE06 single point, 4 runs (172 atoms): 483 to 725 s each on 16 vCPUs (AMD EPYC, Intel Xeon)."]}